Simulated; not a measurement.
{"formula": "AgInS2", "space_group": "R-3m", "property": "phonon spectrum", "method": {"name": "harmonic phonons by finite displacements in r²SCAN", "program": "Our DFT code for the forces and phonopy 4.13 for the interpolation, with our own scripts for the force constants and sums", "known_error": "In our tests of r²SCAN on insulators without moments, the highest optical frequency at Γ, without any longitudinal shift, was typically 1.3% from the measured one (91 crystals) and the entropy at 298 K 1.2% (62), with nine in ten within about 6 and 4%, but one soft polar mode was 30% too low."}, "notes": ["The force constants are from frozen waves at 8 distinct wavevectors, on a superlattice that is at least 15 Å across.", "The LO–TO splitting is from Born charges and ε∞ found by perturbation theory in our DFT code with r²SCAN.", "The optical frequencies at Γ are without the shift of the longitudinal modes.", "The sums over the modes are given whether or not the crystal survives to each temperature, and leave out anharmonicity and thermal expansion.", "An instability between the calculated wavevectors could be missed, as could a weak one to a uniform strain.", "The Debye temperature is that of a Debye spectrum with the same mean frequency, and can lie far from the usual one, which rests on the sound waves.", "The dispersion's lines are in the reciprocal axes of the conventional cell, and run from Γ up to the wave that doubles the primitive cell. A point with * is interpolated, which is least sure for the lowest branches, and can make a real mode imaginary. At ζ = 0 the longitudinal modes have their shift for that direction.", "Wavevectors q are in the reciprocal axes of the conventional cell.", "The remaining notes are on the crystal's structure and ground state.", "The measured crystal that matches it was made under high pressure, and may be only metastable at normal pressure.", "A real form can lie above another if it is made at high pressure or temperature. DFT can also misrank two forms, as r²SCAN puts rutile above anatase, and hcp Co above bcc.", "r²SCAN puts Cu's and Ag's filled d levels too high, so such a compound's gap is typically 0.6 to 1.1 eV too narrow, and can close."], "structure": {"cell": {"a": 3.787, "c": 19.266}, "sites": [["Ag", "3a", 0, 0, 0], ["In", "3b", 0, 0, 0.5], ["S", "6c", 0, 0, 0.2442]], "relaxed_in": "r²SCAN", "starting_structure": "a calculated one from the Materials Project"}, "values": {"has_imaginary_modes": false, "highest_frequency_cm-1": 295, "optical_frequencies_at_gamma_cm-1": [62, 62, 106, 117, 117, 163, 163, 232, 279], "highest_longitudinal_frequency_at_gamma_cm-1": 280, "frequencies_at_zone_boundary_cm-1": {"q = (0, 0, 3/2)": [29, 29, 48, 48, 92, 93, 149, 149, 153, 153, 264, 295], "q = (0, 1/2, 1)": [47, 47, 73, 88, 88, 99, 146, 154, 213, 233, 273, 278], "q = (1/2, 0, 1/2)": [51, 68, 78, 83, 85, 147, 163, 190, 209, 234, 269, 272]}, "dispersion_cm-1": {"(ζ, 0, 0)": {"ζ = 0": [0, 0, 0, 62, 66, 106, 117, 117, 163, 232, 262, 279], "ζ = 3/8*": [50, 60, 73, 79, 88, 142, 153, 178, 188, 252, 264, 274], "ζ = 3/4": [36, 41, 66, 78, 96, 117, 119, 193, 207, 243, 254, 264], "ζ = 9/8*": [39, 43, 49, 65, 78, 101, 145, 160, 165, 199, 262, 283], "ζ = 3/2": [47, 47, 73, 88, 88, 99, 146, 154, 213, 233, 273, 278]}, "(ζ, ζ, 0)": {"ζ = 0": [0, 0, 0, 62, 66, 106, 117, 117, 163, 232, 262, 279], "ζ = 1/6*": [45, 57, 60, 78, 100, 122, 154, 179, 200, 243, 260, 270], "ζ = 1/4": [50, 55, 74, 84, 110, 137, 139, 216, 221, 254, 260, 262], "ζ = 1/3*": [56, 56, 76, 83, 125, 126, 178, 194, 222, 254, 263, 270], "ζ = 1/2": [47, 47, 73, 88, 88, 99, 146, 154, 213, 233, 273, 278]}, "(0, 0, ζ)": {"ζ = 0": [0, 0, 0, 62, 62, 117, 117, 118, 163, 163, 279, 280], "ζ = 3/8*": [8, 8, 27, 60, 60, 117, 121, 121, 163, 163, 273, 285], "ζ = 3/4*": [17, 17, 53, 55, 55, 113, 131, 131, 161, 161, 269, 291], "ζ = 9/8*": [26, 26, 51, 51, 75, 105, 142, 142, 157, 157, 265, 294], "ζ = 3/2": [29, 29, 48, 48, 92, 93, 149, 149, 153, 153, 264, 295]}}, "density_of_states": {"bin_width_cm-1": 20, "percent_of_modes": [0, 3, 15, 11, 11, 5, 7, 6, 5, 7, 6, 6, 4, 15, 0]}, "mean_frequency_cm-1": 148, "mean_frequency_by_element_cm-1": {"Ag": 64, "In": 116, "S": 205}, "debye_temperature_of_the_mean_frequency_K": 283, "widest_gap_cm-1": 0, "zero_point_energy_meV_per_atom": 27.5, "vibrational_free_energy_meV_per_atom": {"50 K": 26, "100 K": 21, "200 K": -3, "298 K": -38, "600 K": -187, "1000 K": -445}, "vibrational_entropy_J_per_K_mol_atoms": {"50 K": 6.1, "100 K": 15.4, "200 K": 29.2, "298 K": 38.4, "600 K": 55.4, "1000 K": 68.0}, "isochoric_heat_capacity_J_per_K_mol_atoms": {"50 K": 9.7, "100 K": 17.1, "200 K": 22.3, "298 K": 23.7, "600 K": 24.6, "1000 K": 24.8}, "isochoric_specific_heat_at_298_K_J_per_g_K": 0.33, "mean_on_site_force_constant_N_per_m": {"Ag": 29, "In": 112, "S": 86}, "rms_displacement_along_one_axis_at_298_K_Å": {"Ag": 0.148, "In": 0.1, "S": 0.106}, "rms_displacement_along_one_axis_at_0_K_Å": {"Ag": 0.052, "In": 0.04, "S": 0.055}, "rms_displacement_by_axis_at_298_K_Å": {"Ag": {"c": 0.119, "perpendicular to c": 0.161}, "In": {"c": 0.113, "perpendicular to c": 0.092}, "S": {"c": 0.106, "perpendicular to c": 0.106}}}, "measured": ["Measured on AgInS2 (chalcopyrite, I-42d): Debye temperature 201 K."], "ground_state": {"method": "r²SCAN", "program": "our DFT code", "energy_above_hull_meV_per_atom": 44, "magnetic_order": "none"}, "repeats": [{"of": "harmonic phonons", "report": ["VASP repeated the harmonic phonons with r²SCAN, on our DFT code's structure, at all its wavevectors. The Born charges and ε∞ are our DFT code's.", "Stability of the harmonic phonons in r²SCAN: no mode is imaginary at the wavevectors that were calculated, and the interpolation finds none between them, though it can miss a weak instability to a uniform strain.", "At Γ the optical modes are at 62 (×2), 106, 117 (×2), 163 (×2), 232 and 279 cm⁻¹. That is without the field of a longitudinal wave, which raises no mode above the highest. The whole spectrum's top is 295 cm⁻¹.", "On the zone's boundary, where a wave doubles the cell, the lowest mode at each point is 29 cm⁻¹ at q = (0, 0, 3/2), 47 cm⁻¹ at q = (0, 1/2, 1) and 51 cm⁻¹ at q = (1/2, 0, 1/2). The softest has 58% of its kinetic energy on In and 42% on S, and moves the atoms mostly perpendicular to c. S moves furthest. Here q is in the reciprocal axes of the conventional cell.", "The spectrum has no gap wider than 6 cm⁻¹.", "The mean frequency is 148 cm⁻¹. By element it is 64 for Ag, 116 for In and 205 for S. At 298 K the root-mean-square displacement along one axis, averaged over all directions, is 0.148 Å for Ag, 0.099 Å for In and 0.106 Å for S.", "The zero-point energy is 27.4 meV per atom, and the vibrational free energy, with it, is −38 meV per atom at 298 K, −187 at 600 K and −445 at 1000 K. At 298 K the entropy is 38.4 and the heat capacity at constant volume 23.7 J/(K·mol of atoms), which is 95% of 3R. These leave out anharmonicity and thermal expansion.", "For this check both codes moved the atoms by about 0.025 Å, and not the first run's 0.003, so our test by energy that the electrons kept their state is looser. VASP's energy at rest isn't tested, since the codes' energies can't be compared.", "VASP repeated the forces on our DFT code's structure."], "run_times": {"this_calculation": ["Our DFT code, r²SCAN single point, 6 runs (4 atoms, 864 k-points): 21 to 33 s each on 4 vCPUs (AMD EPYC), summing to 2.6 min.", "Our DFT code, r²SCAN single point, 27 runs: from 17 s (8 atoms, 432 k-points) to 43 s (16 atoms, 216 k-points) on 16 vCPUs (AMD EPYC), summing to 12 min.", "phonopy, phonon spectrum and thermal properties from given force constants (4 atoms): 2 s on 4 vCPUs (Intel Xeon)."]}}], "notes_on_the_results": {"notes": ["The zone's boundary is listed only where a wave doubles the cell. The softest mode there has 58% of its kinetic energy on In and 42% on S, and moves the atoms mostly perpendicular to c. S moves furthest.", "The spectrum has no gap wider than 6 cm⁻¹.", "The remaining notes are on the crystal's structure and ground state.", "The crystal lies 44 meV per atom above another structure of this formula, a measured one (COD 1509402) in space group I-42d."]}, "run_times": {"this_property": ["Our DFT code, r²SCAN single point, 7 runs (4 atoms, 864 k-points): 8 to 26 s each on 4 vCPUs, summing to 2.3 min.", "Our DFT code, r²SCAN single point, 27 runs: from 11 s (8 atoms, 432 k-points) to 34 s (16 atoms, 216 k-points) on 16 vCPUs (AMD EPYC), summing to 9.6 min.", "Our DFT code, r²SCAN DFPT permittivity and Born charges with their ground state (4 atoms, 500 k-points, 2,916-point k-mesh for the density and further k-points of its own for the field's response): 25 s on 16 vCPUs (AMD EPYC).", "phonopy, phonon spectrum and thermal properties from given force constants (4 atoms): 2 s on 4 vCPUs (AMD EPYC).", "phonopy, phonon density of states from given force constants (4 atoms): 2 s on 4 vCPUs (AMD EPYC).", "phonopy, phonon dispersion from given force constants (4 atoms): 1 s on 4 vCPUs (AMD EPYC).", "Together these used 2.8 vCPU-hours."]}}